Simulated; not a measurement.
{"property": "formation energy and charge levels of a defect in a 2D semiconductor or insulator", "host": "monolayer HfS₂ (1T)", "formula": "HfS2", "defect": "an adatom of F", "symbol": "F_ad", "series": ["Adatoms on monolayer HfS₂, with what is put in changing", "Monolayers with F as an adatom, with the host changing"], "method": "Plane-wave PAW DFT in our DFT code, on a free-standing monolayer that repeats only in its plane, with no symmetry and no vibrations. r²SCAN+rVV10 made 86 rough relaxations in a cell of 36 sites at one k-point, from different sites, remade bonds, random moves and net spins, and from the lowest neutral shapes among 120 relaxations in the learned potential PET-MAD and in another. r²SCAN+rVV10 relaxed the lowest few at each charge in the main cell of 108 sites at Γ, and HSE06, which has no dispersion here, relaxed the lowest few of those, and each charge's shape at the next. r²SCAN+rVV10 also tried HSE06's lowest. rev-vdW-DF2 relaxed only r²SCAN+rVV10's lowest, or failing that HSE06's. Each of these three functionals has its own lattice, which is held. Forces were brought under 0.025 eV/Å. The charges from −2 to +2 were tried. The screened hybrid is a single point on HSE06's structure. It is r²SCAN with a share of exact exchange that follows the sheet's calculated screening, from 10% at short range to 100% at long range. Spin–orbit coupling is only in the values that name it, which are single points with any moment along the normal. Each listed charge's lowest state in the main cell was tested by our DFT code's search for lower electronic states. A charged cell is corrected to a lone defect by our own form of the dielectric-slab correction (after Komsa and others, Phys. Rev. X 4, 031044), with r²SCAN+rVV10's static polarisabilities and the far atoms' potentials.", "lab_check_and_known_error": "This kind missed its lab check for levels, sites and ionisation energies, and passed it for the type of doping. The levels were measured by tunnelling in Mo and W dichalcogenides on substrates, while these sheets are free, and are themselves uncertain by 0.1 to 0.35 eV. With spin–orbit shifts added, HSE06's one-electron levels missed 21 measured depths by 0.30 eV on average (14% of the gap, against a mark of 10%), mostly by being shallower, and ordered 87% of clearly different pairs rightly. Its charge transition levels missed 12 by 0.29 eV (15%), the screened hybrid's by 0.27 (14%), and both ordered only 55% rightly. HSE06 had the measured type of doping in 24 of 26 cases, and the site, shape or spin in 10 of 14, some of them measured on thicker crystals, and two hosts' ionisation energies missed by 3% on average. Before doubtful measurements were set aside those were 25 of 29, 10 of 15 and, for three hosts, 6%. No formation energy was checked against a measurement. In r²SCAN+rVV10, and mostly in Mo and W dichalcogenides, a cell about twice as large moved formation energies and levels by 0.02 eV on average (under 1% of the mean energy or gap), though a shallow carrier's can move by 0.2. In that functional VASP repeated 49 formation energies to 0.02 eV on average (0.7% of their mean size), and 99 levels to under 0.01 eV (0.3% of the gap). In 59 cases from across this kind, a search with three times the starts found an HSE06 state that was over 0.1 eV lower (4% of a typical gap) at 10 of 195 charges, by up to 0.85 eV, though at none in a Mo or W dichalcogenide.", "definitions": "A defect counts as named while its guests stay near their sites and no other atom leaves its own by most of a bond. Other defects of the same atoms, such as swaps, weren't searched in full. Charge transition levels are thermodynamic, between the lowest shapes and spins found at each charge, and include the weakly screened energy of charging a sheet in vacuum. Of the band gaps, only the screened hybrid's and G₀W₀'s have that energy too, so a level just beyond another method's edge (a negative depth) can be inside a free sheet's gap. The screened hybrid's depths can be a few tenths of an eV too large, as its gap is mostly wider than G₀W₀'s and lacks spin–orbit coupling. A substrate or a dielectric would narrow the gap, and make donors and acceptors shallower. A carrier spreads over the cell if its mean weight on the outer half of the atoms is over 60% of that on all. A charge that is only such a carrier isn't counted, and a method that doesn't hold a charge has no value for its levels. A defect that is positive at mid-gap acts as a donor, and one that is negative as an acceptor, while a neutral one may still be a deep trap. There two charges are given where a level lies within 0.1 eV, and a neutral defect's spread carrier counts as given up. The screening length is 2π times the in-plane polarisability. One-electron levels are Kohn–Sham eigenvalues above that method's valence band, aligned by the far atoms with no charge correction. They're among the ten bands on either side of the last filled one, less those that spread over the cell. Without spin or spin–orbit coupling each holds two electrons. HSE06's solid reservoirs have r²SCAN+rVV10's cells, which are scaled to its own minimum unless they hold layers, chains or molecules. In a limit that is rich in one of the host's elements, the monolayer sets the other's, and no further compound is considered. A method in which the monolayer is unstable against its elements has no such limits. Heights count from the bent sheet, and nearest atoms are in Å from the defect's middle, with z along the normal. Moments are Hirshfeld's. A small v is a vacancy.", "notes": ["At the charge +2, r²SCAN+rVV10 didn't hold a further hole at the defect, though a run held it with the same atoms as another defect.", "At the charge -2, r²SCAN+rVV10 didn't hold a further electron at the defect."], "host_values": {"lattice_constants_Å": {"HSE06": [3.649], "r²SCAN+rVV10": [3.633], "rev-vdW-DF2": [3.629]}, "bonds_in_HSE06_Å": {"Hf–S": [2.55]}, "band_gap_eV": {"HSE06": 2.18, "screened hybrid": 3.05, "r²SCAN+rVV10": 1.63, "rev-vdW-DF2": 1.22, "r²SCAN+rVV10 with spin–orbit coupling": 1.56, "G₀W₀ from r²SCAN, on HSE06's structure": 3.04}, "valence_band_from_the_vacuum_eV": {"HSE06": -7.06, "screened hybrid": -7.5, "r²SCAN+rVV10": -6.71, "rev-vdW-DF2": -6.52, "r²SCAN+rVV10 with spin–orbit coupling": -6.64}, "static_screening_length_in_r²SCAN+rVV10_Å": 101.8, "carriers_trapped_by_the_perfect_sheet": {"about": "In the same cells and methods, the sheet with no defect was searched for a pair of holes or of electrons that traps itself, from joined atoms and broken bonds, and in HSE06 for a single carrier, from a few distortions. A positive depth means that they are lower trapped than in the band, and a negative one that the state is metastable. No barrier to trapping was calculated, and none of this was checked against a measurement.", "states": [{"carriers": "two holes", "structure_in_HSE06": "Of the host's atoms, these have drawn together: S–S from 3.65 to 2.09 Å. Of the host's atoms, these have drawn apart: Hf–S from 2.55 to 3.66 Å (×2). The sheet bends by 0.2 Å across the cell.", "transition": "(+2/0)", "above_the_valence_band_eV": {"HSE06": -0.27, "screened hybrid": 0.06, "r²SCAN+rVV10": -0.7}}]}, "formation_energy_eV_per_formula_unit": {"HSE06": -5.32, "r²SCAN+rVV10": -5.21, "rev-vdW-DF2": -4.72}}, "formation_energy_when_neutral_eV": {"caution": "Some of these results are doubtful; see the notes after them.", "from F₂ gas": {"HSE06": -1.15, "r²SCAN+rVV10": -1.63, "rev-vdW-DF2": -1.81}, "notes_on_the_results": {"caution": ["A carrier spreads over the cell, so this value depends on the cell's size. In r²SCAN+rVV10 it moves by +0.21 eV from Γ to the zone's boundary."]}}, "energy_released_as_the_free_neutral_atom_joins_the_sheet_eV": {"HSE06": 1.93, "r²SCAN+rVV10": 2.49, "rev-vdW-DF2": 2.99}, "charge_with_the_Fermi_level_at_mid_gap": {"HSE06": "-1", "screened hybrid": "-1", "r²SCAN+rVV10": "-1", "rev-vdW-DF2": "-1"}, "charges_stable_within_the_gap": {"HSE06": [1, -1], "screened hybrid": [1, -1]}, "charge_transition_levels": [{"transition": "(+1/0)", "caution": "Some of these results are doubtful; see the notes after them.", "from_the_vacuum_eV": {"HSE06": -6.45, "screened hybrid": -6.62, "r²SCAN+rVV10": -6.86, "rev-vdW-DF2": -7.03, "r²SCAN+rVV10 with spin–orbit coupling": -6.92}, "above_the_valence_band_eV": {"HSE06": 0.61, "screened hybrid": 0.88, "r²SCAN+rVV10": -0.16, "rev-vdW-DF2": -0.51, "r²SCAN+rVV10 with spin–orbit coupling": -0.28}, "below_the_conduction_band_eV": {"HSE06": 1.58, "screened hybrid": 2.18, "r²SCAN+rVV10": 1.78, "rev-vdW-DF2": 1.73, "r²SCAN+rVV10 with spin–orbit coupling": 1.84}, "notes_on_the_results": {"caution": ["A carrier spreads over the cell at one of the two charges, so this value depends on the cell's size. In r²SCAN+rVV10 it moves by +0.19 eV from Γ to the zone's boundary. At the charge +1 the same atoms were 1.1 eV lower as another defect, in r²SCAN+rVV10, which isn't counted. In HSE06 the charge 0 is never the lowest (negative U)."]}}, {"transition": "(0/-1)", "caution": "Some of these results are doubtful; see the notes after them.", "from_the_vacuum_eV": {"HSE06": -6.79, "screened hybrid": -6.82, "r²SCAN+rVV10": -6.48, "rev-vdW-DF2": -6.3, "r²SCAN+rVV10 with spin–orbit coupling": -6.42}, "above_the_valence_band_eV": {"HSE06": 0.26, "screened hybrid": 0.67, "r²SCAN+rVV10": 0.22, "rev-vdW-DF2": 0.22, "r²SCAN+rVV10 with spin–orbit coupling": 0.22}, "below_the_conduction_band_eV": {"HSE06": 1.92, "screened hybrid": 2.38, "r²SCAN+rVV10": 1.4, "rev-vdW-DF2": 1.0, "r²SCAN+rVV10 with spin–orbit coupling": 1.34}, "notes_on_the_results": {"caution": ["A carrier spreads over the cell, so this is a shallow, band-like level whose depth is mostly set by the cell's size, above all in the screened hybrid. In r²SCAN+rVV10 it moves by -0.17 eV from Γ to the zone's boundary. In HSE06 the charge 0 is never the lowest (negative U)."]}}, {"transition": "(+1/-1)", "caution": "Some of these results are doubtful; see the notes after them.", "from_the_vacuum_eV": {"HSE06": -6.62, "screened hybrid": -6.72, "r²SCAN+rVV10": -6.67, "rev-vdW-DF2": -6.67, "r²SCAN+rVV10 with spin–orbit coupling": -6.67}, "above_the_valence_band_eV": {"HSE06": 0.43, "screened hybrid": 0.77, "r²SCAN+rVV10": 0.03, "rev-vdW-DF2": -0.15, "r²SCAN+rVV10 with spin–orbit coupling": -0.03}, "below_the_conduction_band_eV": {"HSE06": 1.75, "screened hybrid": 2.28, "r²SCAN+rVV10": 1.59, "rev-vdW-DF2": 1.37, "r²SCAN+rVV10 with spin–orbit coupling": 1.59}, "notes_on_the_results": {"caution": ["At the charge +1 the same atoms were 1.1 eV lower as another defect, in r²SCAN+rVV10, which isn't counted."]}}], "agreement_of_the_methods": "HSE06, r²SCAN+rVV10 and rev-vdW-DF2 agree on the sign of the formation energy from the elements, and span 0.66 eV, or 36% of the largest. HSE06, screened hybrid, r²SCAN+rVV10 and rev-vdW-DF2 agree on its charge at mid-gap. From the vacuum, the 4 functionals' (+1/0) levels span 0.58 eV, or 27% of HSE06's gap. From the vacuum, the 4 functionals' (0/-1) levels span 0.52 eV, or 24% of HSE06's gap. From the vacuum, the 4 functionals' (+1/-1) levels span 0.10 eV, or 5% of HSE06's gap.", "states": [{"charge": 1, "method": "HSE06", "net_spin_μB": 0, "structure": "One F lies 1.47 Å beyond the sheet's outer plane of atoms, in line with a site of S along the normal, with 1 S at 1.59 Å.", "Bader_charges_e": ["F -0.66"], "one_electron_levels_in_the_gap_eV": {"HSE06": ["2.03: empty, 50% on Hf, 48% on S"], "r²SCAN+rVV10 with spin–orbit coupling": ["1.36 (×2): empty"]}, "charge_correction_eV": 0.47, "nearest_atoms": ["F 0.00 0.00 2.81", "S -0.01 0.00 1.22", "Hf 1.97 1.14 -0.18", "Hf -0.01 -2.29 -0.18", "Hf -1.99 1.14 -0.17", "S 3.62 0.01 1.36", "S 1.82 3.13 1.36", "S 1.79 -3.15 1.36", "S -1.83 3.13 1.36", "S -1.81 -3.15 1.36", "S -3.63 0.01 1.36"]}, {"charge": 0, "method": "HSE06", "net_spin_μB": 1, "structure": "One F lies 1.26 Å beyond the sheet's outer plane of atoms, in line with a site of Hf along the normal, with 1 Hf at 1.91 Å. The sheet bends by 0.4 Å across the cell.", "Bader_charges_e": ["F -0.70"], "holes_spread_over_the_cell": 1, "one_electron_levels_in_the_gap_eV": {"HSE06": [], "r²SCAN+rVV10 with spin–orbit coupling": []}, "nearest_atoms": ["F 0.00 0.00 3.10", "Hf -0.01 0.00 1.19", "S -0.03 2.49 1.88", "S 2.14 -1.26 1.87", "S -2.17 -1.25 1.89"], "next_states_found": [{"higher_by_eV": {"HSE06": 0.79}, "net_spin_μB": 1, "structure": "One F lies 1.64 Å beyond the sheet's outer plane of atoms, in line with a site of S along the normal, with 1 S at 1.68 Å."}]}, {"charge": -1, "method": "HSE06", "net_spin_μB": 0, "structure": "One F lies 1.26 Å beyond the sheet's outer plane of atoms, in line with a site of Hf along the normal, with 1 Hf at 1.92 Å. The sheet bends by 0.4 Å across the cell.", "Bader_charges_e": ["F -0.71"], "one_electron_levels_in_the_gap_eV": {"HSE06": [], "r²SCAN+rVV10 with spin–orbit coupling": []}, "charge_correction_eV": 0.51, "nearest_atoms": ["F 0.00 0.00 3.07", "Hf 0.00 0.00 1.15", "S 2.15 -1.25 1.84", "S 0.00 2.49 1.84", "S -2.16 -1.24 1.84"]}], "lowest_neutral_shapes_of_the_search": [{"method": "r²SCAN+rVV10, roughly, in the small cell", "above_the_lowest_eV": 0.0, "net_spin_μB": 1, "structure": "One F lies 1.25 Å beyond the sheet's outer plane of atoms, in line with a site of Hf along the normal, with 1 Hf at 1.92 Å. The sheet bends by 0.2 Å across the cell."}, {"method": "r²SCAN+rVV10, roughly, in the small cell", "above_the_lowest_eV": 0.53, "net_spin_μB": 1, "structure": "One F lies 1.37 Å from the sheet's middle plane, in line with a site of S on the sheet's far side along the normal, with 3 Hf at 2.23 and 2.27 (×2) Å."}, {"method": "r²SCAN+rVV10, roughly, in the small cell", "above_the_lowest_eV": 0.68, "net_spin_μB": 1, "structure": "One F lies 1.68 Å beyond the sheet's outer plane of atoms, in line with a site of S along the normal, with 1 S at 1.71 Å."}], "run_times": ["r²SCAN+rVV10 single point in our DFT code (36 atoms): 14 s on 4 vCPUs (AMD EPYC).", "r²SCAN+rVV10 rough relaxations of the search, up to eight in turn, in our DFT code, 13 runs (37 atoms): 205 to 2,035 s each on 4 vCPUs (AMD EPYC, Intel Xeon).", "relaxations with a learned potential, and not DFT (37 atoms): 10 s on one shared H100.", "relaxations with the learned potential PET-MAD, and not DFT (37 atoms): 112 s on 16 vCPUs (AMD EPYC).", "r²SCAN+rVV10 single point in our DFT code, 5 runs (108 to 109 atoms): 45 to 171 s each on 16 vCPUs (AMD EPYC).", "r²SCAN+rVV10 relaxation in our DFT code, 8 runs (109 atoms): 130 to 677 s each on 16 vCPUs (AMD EPYC, Intel Xeon).", "HSE06 single point in our DFT code (108 atoms): 14 s on one H200.", "HSE06 relaxation in our DFT code, 6 runs (109 atoms): 15 to 31 s each on one H200.", "HSE06 search for a lower electronic state in our DFT code, 3 runs (109 atoms): 60 to 76 s each on one H200.", "r²SCAN+rVV10 search for a lower electronic state in our DFT code, 3 runs (109 atoms): 384 to 433 s each on 16 vCPUs (AMD EPYC).", "screened hybrid single point in our DFT code (108 atoms): 819 s on 16 vCPUs (AMD EPYC).", "screened hybrid single point with a search for a lower electronic state in our DFT code, 3 runs (109 atoms): 61 to 203 s each on one H200.", "rev-vdW-DF2 single point in our DFT code (108 atoms): 36 s on 16 vCPUs (AMD EPYC).", "rev-vdW-DF2 relaxation with a search for a lower electronic state in our DFT code, 3 runs (109 atoms): 134 to 355 s each on 16 vCPUs (AMD EPYC, Intel Xeon).", "r²SCAN+rVV10 spin–orbit single point in our DFT code (108 atoms): 107 s on 32 vCPUs (AMD EPYC).", "r²SCAN+rVV10 spin–orbit single point with a search for a lower electronic state in our DFT code, 2 runs (109 atoms): 22 to 26 s each on one H200.", "r²SCAN+rVV10 spin–orbit single point with a search for a lower electronic state in our DFT code (109 atoms): 44 s on one H100."]}